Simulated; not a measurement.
{"formula": "CaCl2", "space_group": "P4_2/mnm", "property": "relaxed structure and formation energy", "method": {"name": "r²SCAN+rVV10", "program": "dft", "known_error": "On compounds with a large volume per atom in our tests, it missed measured formation enthalpies by 0.06 eV per atom and volumes by 1.7% on average. Its competing phases and elements may have used one too. Put on one zero, their energies agreed within 0.13 meV per atom in nine of ten, but about one magnetic run in fifty ended in another state."}, "notes": ["A learned potential took the relaxation's first steps, and DFT finished it. No distortion of lower symmetry was looked for, except any that an order of spins or orbitals brings, so the crystal may be unstable against one.", "The hull is built from a list of measured and predicted phases of these elements, in the same method. Most of those were relaxed by a learned potential and then loosely by DFT, which in a few left the potential's cell as it was.", "The formation energy is relative to fcc Ca and Cl₂ molecules.", "A real form can lie above another if it is made at high pressure or temperature. DFT can also misrank two forms, as r²SCAN puts rutile above anatase, and hcp Co above bcc.", "The gap of a halide in r²SCAN+rVV10 is typically 25 to 35% too narrow, by our tests."], "structure": {"cell": {"a": 6.365, "c": 4.147}, "sites": [["Ca", "2a", 0, 0, 0], ["Cl", "4f", 0.3026, 0.3026, 0]], "relaxed_in": "r²SCAN+rVV10", "before_relaxation": {"source": "a calculated one from the Materials Project", "space_group": "P4_2/mnm", "cell": {"a": 6.405, "c": 4.184}, "sites": [["Ca", "2a", 0, 0, 0], ["Cl", "4f", 0.3032, 0.3032, 0]]}}, "values": {"formation_energy_eV_per_atom": -2.795, "energy_above_hull_meV_per_atom": 13, "cohesive_energy_eV_per_atom": 4.41, "band_gap_eV": 5.88, "gap_is_direct": true, "least_direct_gap_eV": 5.88, "density_g_per_cm3": 2.19, "volume_Å3_per_atom": 28.0, "magnetic_order": "none", "dimensions_of_bonding": 3, "is_polar": false, "nearest_neighbours_Å": {"Ca–Cl": 2.72}, "neighbours": {"Ca": "6 Cl (2 at 2.72 and 4 at 2.73 Å) [CaCl₆ octahedron, angles 81 to 99°]", "Cl": "3 Ca (1 at 2.72 and 2 at 2.73 Å)"}, "lowest_mixture_of_other_formulas": [{"formula": "Ca6Cl13", "space_group": "C2/c", "share_of_atoms": 0.974, "formation_energy_eV_per_atom": -2.621, "structure_is_by_analogy": true}, {"formula": "Ca", "share_of_atoms": 0.026}], "energy_above_that_mixture_meV_per_atom": -241}, "measured": ["Measured at an unlisted temperature, in space group Pnnm: a = 6.240 Å, b = 6.430 Å and c = 4.200 Å (Zeitschrift für Kristallographie 90, 374, 1935; COD 1011280). Cells that old were often given in kX units, and so may be 0.2% too short. The relaxed volume is 0.3% smaller. The relaxed crystal is more symmetric than the measured one: its cell's shape differs by strains of up to 2.1%, and its atoms are displaced by up to 0.23 Å.", "The measured melting point is 1045 K (quoted by Zhang et al., 2012).", "The measured enthalpy of formation is −2.749 eV per atom, at 298 K, for the crystal whose published structure has space group Pnnm (quoted by Vasiliu et al., The Journal of Physical Chemistry A, 2018).", "The measured heat capacity is 24.3 J/(K·mol of atoms), at 298 K, from a thermochemical table, for the crystal whose published structure has space group Pnnm (quoted by the CRC Handbook of Chemistry and Physics, 2000).", "The measured standard entropy is 36.13 J/(K·mol of atoms), at 298 K, from a thermochemical table, for the crystal whose published structure has space group Pnnm (quoted by the CRC Handbook of Chemistry and Physics, 2000).", "A measured enthalpy of formation is usually for about 298 K, and from the elements in their standard states. It includes zero-point motion and the heat that the compound and its elements take up from 0 K, which a calculated formation energy leaves out.", "Measured on CaCl2 (Pnnm): band gap 10.5 eV (single crystal, XPS and quantum yield).", "Measured on CaCl2 (Pnnm): cohesive energy 290 kcal/mol (total bonding energy per mole of formula units).", "Measured on CaCl2 (Pnnm): cohesive energy 290.7 kcal/mol.", "Measured on CaCl2 (Pnnm): cohesive energy 4.23 eV per atom.", "Measured on CaCl2 (hydrophilite, Pnnm): density 2.15 g/cm³.", "Measured on CaCl2 (C35, Pnnm): density 2.152 g/cm³.", "Measured on CaCl2 (Pnnm): density 2.205 g/cm³ (specific gravity).", "Measured on CaCl2 (Pnnm): formation enthalpy -795.1 kJ/mol (298 K, Kubaschewski thermochemical tables).", "Measured on CaCl2 (hydrophilite, Pnnm): formation enthalpy -795.8 kJ/mol, or -2.749 eV/atom (298.15 K).", "Measured on CaCl2 (Pnnm): formation enthalpy -795.7 kJ/mol, or -2.749 eV/atom (298 K, experimental value from the JANAF tables).", "Measured on CaCl2 (Pnnm): volume 28.09 Å³/atom (diffraction)."], "notes_on_the_results": {"notes": ["Through its 6 Cl, Ca shares edges with 2 Ca, and corners with 8 Ca (Ca–Cl–Ca 131°).", "The crystal lies 13 meV per atom above another structure of this formula, one built by analogy in space group Pbca. That structure has a formation energy of −2.808 eV per atom and 24.5 Å³ per atom, and is listed with 24 atoms in its primitive cell. On its own mesh of k-points, that structure's gap is 6.1 eV in r²SCAN+rVV10.", "Another structure of this formula, a measured one (COD 1011280) in space group Pnnm, lies 3 meV per atom below the crystal, which counts as a tie, and its volume is about 3% smaller.", "The relaxed crystal is itself among the listed phases, one from the Materials Project, and the Materials Project or the COD lists a sample in its space group.", "No moments survive from a start with parallel spins.", "The band gap is direct, at Γ."]}, "run_times": {"relaxation_and_ground_state": ["The learned potential PET-MAD, first guess at the structure, which DFT may not use (6 atoms): 11 s on 4 vCPUs (AMD EPYC).", "r²SCAN+rVV10 single point, 2 runs (6 atoms): 7 s (48 k-points, spin-polarised) and 8 s (216 k-points) on 4 vCPUs (AMD EPYC).", "r²SCAN+rVV10 relaxation (6 atoms, 48 k-points, 5 steps): 8 s on 4 vCPUs (AMD EPYC).", "r²SCAN+rVV10 single point with band energies, 2 runs (6 atoms, 54 k-points): 7 s (bands at 10 k-points) and 10 s (bands at 60 k-points) on 4 vCPUs (AMD EPYC).", "Together these used 3.4 vCPU-minutes."]}}